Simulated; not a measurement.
{"formula": "C5H5CoN7O2", "space_group": "P2_1/c", "property": "orbital make-up of the electronic states", "method": {"name": "r²SCAN+rVV10, with Löwdin's projections of the states", "program": "our DFT code", "known_error": "In our tests on 61 crystals, our DFT code and VASP agreed within 0.05 eV on a centre and 1 point on a share nine times in ten, but another choice of orbitals often changes a share by 10 to 60% of itself, and typically moves a centre by 0.1 eV, or by 0.3 for an early metal's d and 0.7 for a metal's p."}, "notes": ["Our DFT code projects the states on free atoms' orbitals, made orthogonal by Löwdin's method, and our own script averages over energy, so counts and shares are approximate.", "A shell's centre is the mean energy of the middle 80% of its filled states, over all its element's atoms, and its marks are the means around their 10% and 90% points. Its count includes its share of the bonds, so a formally empty shell has one too.", "What a shell has below the lowest energy that is counted, as in the 2s bands of N, O and F, is left out, so its count can be short.", "Energies are from the valence-band top, and states are counted down to −12 eV. A shell may have gaps between its marks, so its centre is a mean and needn't be a level. Weight in a distant band can pull a mark far out, and the centre too.", "The shares of the highest filled and the lowest empty state are means over any states that are degenerate with them. Those within 0.3 eV can differ, since a flatter band nearby can outweigh that state.", "The rest of the states lies in shells that aren't named, such as most elements' outer s, or in no orbital, as between the atoms. Most metals' empty p shells aren't projected on, so their neighbours' counts and shares take in part of that weight.", "The remaining notes are on the crystal's structure and ground state.", "r²SCAN makes azides too stable beside N₂. So an azide can seem stable though the real one would release energy by giving off N₂.", "Without a U, the gap in r²SCAN+rVV10 of a compound with moments on an open d shell can be several times too narrow.", "r²SCAN+rVV10 can choose the wrong magnetic order, or give one to a crystal that really has none."], "caution": "The crystal's structure or ground state is in some doubt; see the notes after the results.", "structure": {"cell": {"a": 6.874, "b": 10.035, "c": 12.651, "beta": 112.61}, "sites": [["Co", "4e", 0.1892, 0.1115, 0.0409], ["C", "4e", 0.2071, 0.1061, 0.2937], ["C", "4e", 0.2064, 0.1995, 0.3752], ["C", "4e", 0.2264, 0.5272, 0.8277], ["C", "4e", 0.2279, 0.053, 0.5105], ["C", "4e", 0.2383, 0.5504, 0.9376], ["O", "4e", 0.1999, 0.0663, 0.8757], ["O", "4e", 0.4867, 0.6114, 0.3877], ["N", "4e", 0.1415, 0.5978, 0.5451], ["N", "4e", 0.1918, 0.195, 0.7195], ["N", "4e", 0.1946, 0.175, 0.1983], ["N", "4e", 0.1998, 0.1808, 0.8251], ["N", "4e", 0.2108, 0.1814, 0.4804], ["N", "4e", 0.243, 0.6841, 0.6063], ["N", "4e", 0.3378, 0.7307, 0.1652], ["H", "4e", 0.2343, 0.6086, 0.7739], ["H", "4e", 0.2339, 0.0315, 0.5955], ["H", "4e", 0.2553, 0.6514, 0.9692], ["H", "4e", 0.3867, 0.5385, 0.3843], ["H", "4e", 0.4305, 0.6559, 0.3136]], "relaxed_in": "r²SCAN+rVV10", "starting_structure": "a measured one from the Crystallography Open Database"}, "values": {"filled_shells": {"Co 3d": {"electrons_per_atom": 7.3, "centre_eV": -1.88, "lower_mark_eV": -4.9, "upper_mark_eV": -0.1}, "C 2p": {"electrons_per_atom": 2.5, "centre_eV": -5.76, "lower_mark_eV": -9.8, "upper_mark_eV": -2.1}, "O 2p": {"electrons_per_atom": 4.8, "centre_eV": -4.97, "lower_mark_eV": -9.1, "upper_mark_eV": -1.6}, "N 2p": {"electrons_per_atom": 3.0, "centre_eV": -5.39, "lower_mark_eV": -9.0, "upper_mark_eV": -1.4}, "H 1s": {"electrons_per_atom": 0.5, "centre_eV": -7.16, "lower_mark_eV": -9.9, "upper_mark_eV": -4.5}}, "shares_within_0.3_eV_of_the_valence_band_top_percent": {"Co 3d": 85, "N 2p": 9, "O 2p": 3, "C 2p": 1, "the rest": 1}, "shares_within_0.3_eV_of_the_conduction_band_bottom_percent": {"Co 3d": 76, "N 2p": 12, "C 2p": 8, "O 2p": 2, "the rest": 1}, "shares_of_the_highest_filled_state_percent": {"Co 3d": 79, "N 2p": 14, "O 2p": 4, "C 2p": 2, "the rest": 1}, "shares_of_the_lowest_empty_state_percent": {"Co 3d": 68, "N 2p": 18, "C 2p": 11, "O 2p": 2, "the rest": 1}, "other_spins_edge_below_the_valence_band_top_eV": 0.37, "other_spins_edge_above_the_conduction_band_bottom_eV": 0.42, "top_and_bottom_have_opposite_spins": false}, "ground_state": {"method": "r²SCAN+rVV10", "program": "our DFT code", "energy_above_hull_meV_per_atom": 370, "magnetic_order": "ferromagnetic", "kind_of_order_is_decided_in_this_method": false}, "notes_on_the_results": {"notes": ["The remaining notes are on the crystal's structure and ground state.", "The magnetic order is undecided, since the lowest states are too close to rank with confidence.", "The gap depends on the order: in r²SCAN+rVV10 and on the same k-points, another state, with opposed spins and no net moment, has a gap that is 0.10 eV wider."]}, "run_times": {"this_property": ["Our DFT code, r²SCAN+rVV10 single point with density of states (80 atoms, 36 k-points, 240-point k-mesh for the density of states, spin-polarised): 24 min on 16 vCPUs (AMD EPYC)."]}}